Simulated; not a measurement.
{"formula": "NH4TlCl4", "space_group": "I4_1/a", "property": "refractive index and optical absorption", "method": {"name": "r²SCAN+rVV10 by independent particles, moved to HSE06's gap, without excitons, local fields, phonons or spin–orbit coupling", "program": "dft", "known_error": "In our tests on three crystals of molecules or rare-gas atoms the refractive index was 6 to 9% too high, partly because their relaxed cells are denser than the measured ones."}, "notes": ["If p, d or f levels of Tl form a band edge, spin–orbit coupling mixes them, which can brighten a weak or forbidden transition, though not one that parity forbids.", "The onsets rest on HSE06's gap, which is too narrow in such crystals, and leave out excitons, which lower a real edge and so take back much of that error, or reverse it. In our two tests, that gap lay 0.3 and 0.4 eV above the measured edge of absorption.", "The remaining notes are on the crystal's structure and ground state.", "In a crystal of molecules, the gap in r²SCAN+rVV10 was typically 35 to 45% narrower than by G₀W₀ in our tests."], "structure": {"origin_choice": 2, "cell": {"a": 7.06, "c": 14.838}, "sites": [["Tl", "4a", 0, 0.25, 0.125], ["N", "4b", 0, 0.25, 0.625], ["H", "16f", -0.0471, 0.1415, 0.6651], ["Cl", "16f", 0.1779, 0.0133, 0.2126]], "relaxed_in": "r²SCAN+rVV10", "starting_structure": "a measured one from the Crystallography Open Database"}, "values": {"refractive_index_at_long_wavelengths": 1.78, "electronic_permittivity": 3.16, "refractive_index_at_589_nm": 1.83, "refractive_index_at_589_nm_by_polarisation": {"across c": 1.84, "along c": 1.82}, "birefringence_at_long_wavelengths": 0.018, "birefringence_at_589_nm": 0.02, "abbe_number": 20, "onset_of_direct_absorption_at_1_per_μm_eV": 3.76, "onset_above_band_gap_eV": 0.04, "onset_of_direct_absorption_at_10_per_μm_eV": 4.12, "direct_absorption_at_589_nm_per_μm": 0, "efficiency_of_an_ideal_solar_cell_0.5_μm_thick_by_direct_absorption_percent": 0.4}, "ground_state": {"method": "r²SCAN+rVV10", "program": "dft", "energy_above_hull_meV_per_atom": 0, "magnetic_order": "none"}, "notes_on_the_results": {"notes": ["Every transition is moved up by 0.93 eV, which makes the least direct gap 3.72 eV, as in HSE06. That is also its band gap.", "The transition across r²SCAN+rVV10's least direct gap, at Γ, is weak: its Kane energy 2|p|²/m is 0.63 eV, as a mean over polarisations (0.00 across c and 1.9 along c). The first transition at that point whose mean Kane energy is 1 eV or more lies 0.06 eV higher.", "The polarisations' onsets lie close together: their spread, from where one reaches 1 per μm to where all do, is 0.06 eV.", "Up to 11 eV, the mean ε₂, smoothed by 0.1 eV, has peaks of 2.6 at 4.9 eV, 3.3 at 5.9 eV and 4.4 at 9.3 eV."]}, "run_times": {"this_property": ["HSE06 single point with band energies (20 atoms, 32 k-points, bands at 2 k-points): 19 s on 16 vCPUs (AMD EPYC).", "r²SCAN+rVV10 single point with independent-particle optics (20 atoms, 4×4×4 k-mesh, 123 bands, k·p interpolation between the k-points): 44 s on 4 vCPUs (AMD EPYC).", "r²SCAN+rVV10 single point with independent-particle optics (20 atoms, 4×4×4 k-mesh, 1 k-point for the optics, 36 empty bands): 27 s on 4 vCPUs (AMD EPYC).", "Together these used 9.8 vCPU-minutes."]}}